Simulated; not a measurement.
{"formula": "CuSCN", "space_group": "R3m", "property": "core-level shift in X-ray photoemission", "of": {"line": "S 2p", "reference": "2H-TaS₂, in space group 194"}, "method": {"name": "r²SCAN without spin–orbit coupling, with a core electron taken out of one atom in a supercell of 64 atoms, and the valence electrons relaxed (ΔSCF). Our own script subtracts the reference crystal's result", "program": "VASP 6.6.1, with our DFT code and pydefect 0.10.1 for a charged supercell's images", "known_error": "In our tests on 31 lines of mostly covalent crystals with a gap and no oxygen or halogen, it missed the measured shifts by 0.3 eV on average, usually too high, and by about 0.9 in diamond, AlN and ZnS, while in ionic oxides most shifts were about 1 eV too high."}, "notes": ["The hole leaves the supercell charged. The screening part includes a correction of +0.45 eV for its periodic images, with the electrons' permittivity of 3.8 to 6.2 that our DFT code gives in r²SCAN.", "Counted from the valence band's top, as the known error's measurements of such crystals are too, a shift tells as much of that top as of the atom's charge. Counted from the Fermi level, as most spectra are, the line would lie higher by up to that top's real distance from the conduction band. The top is r²SCAN's, whose error differs between kinds of state, so a small shift between two crystals with unlike tops may be the functional's.", "A positive shift is a higher binding energy than the reference's. The initial-state part is from the level's depth in the ground state, and the screening part is positive where the hole is screened less well than in the reference. Satellites, vibrations and surfaces are left out.", "The level's depth is from the crystal's own cell, and the screening part from two runs of the supercell with the same settings, with the hole and without. There the hole's atom is a species of its own, and the others may have softer PAW files.", "The reference was calculated at its measured structure.", "The remaining notes are on the crystal's structure and ground state.", "r²SCAN puts Cu's and Ag's filled d levels too high, so such a compound's gap is typically 0.6 to 1.1 eV too narrow, and can close."], "values": {"binding_energy_from_the_valence_band_top_eV": 164.08, "binding_energy_shift_eV": 3.27, "initial_state_part_eV": 1.98, "screening_part_eV": 1.29, "counted_from": "the valence band's top", "reference_counted_from": "the Fermi level"}, "structure": {"cell": {"a": 3.788, "c": 16.377}, "sites": [["Cu", "3a", 0, 0, 0], ["C", "3a", 0, 0, 0.1862], ["N", "3a", 0, 0, 0.115], ["S", "3a", 0, 0, 0.2876]], "relaxed_in": "r²SCAN", "starting_structure": "a calculated one from the Materials Project"}, "ground_state": {"method": "r²SCAN", "program": "our DFT code", "energy_above_hull_meV_per_atom": 286, "magnetic_order": "none"}, "run_times": {"this_property": ["Our DFT code, r²SCAN DFPT permittivity and Born charges with their ground state (4 atoms, 320 k-points, 320-point k-mesh for the density and further k-points of its own for the field's response): 24 s on 4 vCPUs (AMD EPYC).", "pydefect, image-charge correction: 3 s on 4 vCPUs (AMD EPYC).", "Its runs, timed or not, include those on its reference."]}}